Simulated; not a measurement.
{"formula": "BaZn2Si2O7", "space_group": "Cmcm", "property": "surface energy and band edges", "of": {"face": "(1 1 0)", "termination": "2 O, with Si at 0.80 Å beneath it as cut"}, "method": {"name": "r²SCAN on a slab, with HSE06 for the band edges that are marked so", "program": "dft", "known_error": "In our tests on ten faces, ionisation energies were on average 0.4 eV off in HSE06 and 0.8 in r²SCAN, and up to 1.1 and 1.7 too low (MgO), and seven faces' affinities 0.3 and 0.4 eV off on average, and up to 0.9 and 1.2; the surface energy is untested."}, "notes": ["The band edges are the crystal's own, and leave out the face's states in the gap.", "The cut breaks 8.0 Zn–O (1.94 Å) bonds per nm², for the two new faces together.", "The slab is bare and stoichiometric. A learned potential (PET-OMat) chose its cut and starting positions, from which r²SCAN relaxed it, with its middle held. A reconstruction may have been missed.", "The remaining notes are on the crystal's structure and ground state.", "The gap in r²SCAN is typically 20 to 30% too narrow, by our tests."], "caution": "Some of these results are doubtful; see the notes after them.", "structure": {"cell": {"a": 12.96, "b": 7.838, "c": 6.625}, "sites": [["Ba", "4c", 0, 0.2335, 0.25], ["Zn", "8e", 0.2747, 0, 0], ["Si", "8g", 0.1187, 0.7962, 0.25], ["O", "4c", 0, 0.881, 0.25], ["O", "8g", 0.1929, 0.9663, 0.25], ["O", "16h", 0.1317, 0.3104, 0.5445]], "relaxed_in": "r²SCAN", "starting_structure": "a calculated one from the Materials Project", "slab": {"atoms": 72, "thickness_A": 20.1, "surface_cell": {"a": 6.62, "b": 7.57, "gamma": 90.0}}}, "values": {"surface_energy_J_per_m2": 0.76, "ionisation_energy_eV": 7.11, "electron_affinity_eV": 3.09, "ionisation_energy_hse06_eV": 7.98, "electron_affinity_hse06_eV": 2.71, "gap_at_face_eV": 3.51, "filled_surface_states_above_valence_top_eV": 0.51, "tensile_surface_stress_averaged_over_directions_N_per_m": -0.2, "outer_atoms_move_out_from_slab_middle_A": {"O": -0.17}}, "ground_state": {"method": "r²SCAN", "program": "dft", "energy_above_hull_meV_per_atom": 0, "magnetic_order": "none"}, "notes_on_the_results": {"notes": ["The surface stress isn't converged with thickness: a thinner slab gives -0.6 N/m.", "The remaining notes are on the crystal's structure and ground state.", "The crystal's relaxation began in space group Cmc2_1 with 24 atoms in the primitive cell, and ended within 0.03 Å of the higher symmetry of space group Cmcm."]}, "run_times": {"this_property": ["The learned potential PET-OMat, first guess at the structure, which DFT may not use (24 atoms): 11 s on 4 vCPUs (AMD EPYC).", "The learned potential PET-OMat, screening and relaxations of candidate slabs, 3 runs (at most 128 atoms): from 1.9 min (1 face) to 11 min (13 faces) on 16 vCPUs (Intel Xeon), summing to 17 min.", "r²SCAN relaxation in a fixed cell, 6 runs (cell with vacuum): from 24 s (48 atoms, 9 k-points, 5 steps) to 1.7 min (120 atoms, 6 k-points, 7 steps) on 16 vCPUs (AMD EPYC), summing to 5.2 min.", "r²SCAN single point, 8 runs (cell with vacuum): from 12 s (48 atoms, 4 k-points) to 51 s (120 atoms, 6 k-points) on 16 vCPUs (AMD EPYC), summing to 3.5 min.", "r²SCAN single point, 4 runs: from 16 s (24 atoms, 36 k-points) to 48 s (48 atoms, 4 k-points, cell with vacuum) on 4 vCPUs (AMD EPYC), summing to 1.7 min.", "r²SCAN single point with band energies, 3 runs (cell with vacuum): from 45 s (72 atoms, 9 k-points, bands at 20 k-points) to 1.7 min (120 atoms, 6 k-points, bands at 17 k-points) on 16 vCPUs (AMD EPYC), summing to 3.6 min.", "r²SCAN single point with band energies, 2 runs (24 atoms, bands at 1 k-point): 11 s (3×3×3 k-mesh) and 15 s (36 k-points) on 4 vCPUs (AMD EPYC).", "HSE06 single point with band energies (24 atoms, 3×3×3 k-mesh, bands at 1 k-point): 18 s on 16 vCPUs (AMD EPYC).", "HSE06 single point, 3 runs (4 k-points, cell with vacuum): from 6.8 min (48 atoms) to 2.0 h (72 atoms) on 16 vCPUs (AMD EPYC), summing to 2.3 h.", "Together these used 45 vCPU-hours.", "These runs were for 3 cuts of its faces together."]}}